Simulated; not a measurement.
{"formula": "KCr3(SO4)2(OH)6", "space_group": "R-3m", "property": "effective masses", "method": {"name": "r²SCAN+U without spin–orbit coupling or phonons, as the bare bands' conductivity masses, averaged over each edge's carriers at 300 K", "program": "The DFT code and BoltzTraP2 26.3.1"}, "notes": ["A carrier's mass is the harmonic mean over directions.", "The distance to the next band is the least at one k-point, among the states within 0.1 eV of the edge.", "The masses are averaged over magnetic domains.", "A density-of-states mass is that of one band with both spins which would hold as many carriers.", "The moments are held in their order, which a real crystal may have lost at 300 K. Another order, even of nearly the same energy, can halve or double a heavy mass.", "These masses can depend strongly on the U, and with the same U two codes differed by a quarter in one of our tests. Real carriers in such a crystal may hop as small polarons, which are left out.", "Coordinates of k are in the reciprocal axes of the conventional cell.", "The remaining notes are on the crystal's structure and ground state.", "In our tests on oxides, the gap in r²SCAN with a U missed measured ones by 0.5 eV on average, and was about as often too wide as too narrow.", "r²SCAN+U can choose the wrong magnetic order, or give one to a crystal that really has none."], "caution": "Some of these results are doubtful; see the notes after them.", "values": {"electron_mass_mₑ": 2.7, "electron_masses_by_direction_mₑ": {"in the ab plane": 2.2, "along c": 4.7}, "electron_density_of_states_mass_mₑ": 2.4, "effective_density_of_conduction_states_at_300_K_per_cm3": 9.5e+19, "conduction_bottom_at": "zone-boundary point k = (0, 0, 1.5)", "distance_to_the_next_conduction_band_of_its_spin_eV": 0.19, "distance_to_the_conduction_bottom_of_the_other_spin_eV": 0.22, "hole_mass_mₑ": 3.6, "hole_masses_by_direction_mₑ": {"in the ab plane": 2.5, "along c": 24}, "hole_density_of_states_mass_mₑ": 3.8, "effective_density_of_valence_states_at_300_K_per_cm3": 1.8e+20, "valence_top_at": "zone-boundary point k = (0, 0.5, 1)", "distance_to_the_next_valence_band_of_its_spin_eV": 0.27, "distance_to_the_valence_top_of_the_other_spin_eV": 0.4}, "structure": {"cell": {"a": 7.244, "c": 17.184}, "sites": [["K", "3a", 0, 0, 0], ["Cr", "9d", 0.5, 0, 0.5], ["H", "18h", 0.1358, 0.8642, 0.5557], ["S", "6c", 0, 0, 0.3055], ["O", "6c", 0, 0, 0.3904], ["O", "18h", 0.1119, 0.8881, 0.7232], ["O", "18h", 0.1277, 0.8723, 0.1354]], "relaxed_in": "r²SCAN+U (U = 1 eV on Cr)", "starting_structure": "a calculated one from the Materials Project"}, "ground_state": {"method": "r²SCAN+U", "program": "dft", "energy_above_hull_meV_per_atom": 0, "magnetic_order": "ferrimagnetic", "kind_of_order_is_decided_in_this_method": false}, "notes_on_the_results": {"notes": ["The remaining notes are on the crystal's structure and ground state.", "The magnetic order is undecided, since the lowest states are too close to rank with confidence.", "The gap depends on the order: in r²SCAN+U and on the same k-points, another state, with opposed spins and no net moment, has a gap that is 0.29 eV wider."], "on_the_method": {"known_error": "We have no test on magnets or on bands as narrow as its holes', whose masses depend strongly on the functional and the U, and whose real carriers often hop as small polarons."}}, "run_times": {"this_property": ["r²SCAN+U single point with band energies, 5 runs (26 atoms, 6×6×6 k-mesh, spin-polarised): from 32 s (bands at 68 k-points) to 52 s (bands at 290 k-points) on 16 vCPUs (AMD EPYC), summing to 3.6 min.", "BoltzTraP2, band interpolation and Boltzmann transport (26 atoms, 8 bands, 389 irreducible k-points): 6 s on 4 vCPUs (AMD EPYC).", "Together these used 57 vCPU-minutes."]}}